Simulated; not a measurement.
{"formula": "HgC4N2H4Cl2", "space_group": "C2/m", "property": "band gap", "method": {"name": "HSE06, without phonons or spin–orbit coupling, but for the values that name the coupling", "program": "dft", "known_error": "In our tests on 150 semiconductors to which it gave 1 to 4 eV, HSE06 missed the measured gap by 0.3 eV on average, and was up to about 1 eV too narrow in ionic ones."}, "notes": ["The change that spin–orbit coupling makes to the gap is from HSE06 made self-consistent with it.", "Coordinates of k are in the reciprocal axes of the conventional cell."], "caution": "The crystal's structure or ground state is in some doubt; see the notes after the results.", "structure": {"cell": {"a": 11.702, "b": 7.568, "c": 3.786, "beta": 94.99}, "sites": [["Hg", "2a", 0, 0, 0], ["C", "8j", 0.0904, 0.4083, 0.9047], ["N", "4g", 0, 0.3185, 0], ["H", "8j", 0.1629, 0.3335, 0.8249], ["Cl", "4i", 0.1631, 0, 0.5436]], "relaxed_in": "r²SCAN+rVV10", "starting_structure": "a measured one from the Crystallography Open Database"}, "values": {"band_gap_eV": 3.5, "gap_type": "indirect", "valence_top_at": "Γ", "conduction_bottom_at": "zone-boundary point k = (1, 0, −0.5)", "least_direct_gap_eV": 3.75, "least_direct_gap_at": "zone-boundary point k = (1, 0, −0.5)", "band_gap_with_spin_orbit_eV": 3.45, "least_direct_gap_with_spin_orbit_eV": 3.71}, "ground_state": {"method": "r²SCAN+rVV10", "program": "dft", "energy_above_hull_meV_per_atom": 259, "band_gap_eV": 2.42, "band_gap_with_spin_orbit_eV": 2.38, "magnetic_order": "none"}, "notes_on_the_results": {"notes": ["The remaining notes are on the crystal's structure and ground state.", "Its volume ends 6% smaller than in the measured structure from which it began. The calculation leaves out thermal and zero-point expansion.", "Learned potentials relaxed some other structures of this formula and put them higher, and DFT didn't calculate them, so one may still be lower."]}, "run_times": {"this_property": ["HSE06 single point with band energies, 2 runs (13 atoms): 9 s (36 k-points, bands at 1 k-point) and 17 s (54 k-points, bands at 4 k-points) on 16 vCPUs (AMD EPYC).", "HSE06+SOC single point with band energies (13 atoms, 36 k-points, bands at 1 k-point): 64 s on 16 vCPUs (AMD EPYC).", "Together these used 24 vCPU-minutes."]}}